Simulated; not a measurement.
{"formula": "CdO", "space_group": "Fm-3m", "property": "doping limits", "method": {"name": "r²SCAN supercells of the charged native defects, at one k-point, corrected for their size, and set against HSE06's band edges, with the energies of some that come near setting a limit from a larger supercell of 128 atoms", "program": "VASP 6.6.1, with our DFT code for the band edges and the permittivity, and pydefect 0.10.1 for the correction", "known_error": "Where two crystals' limits differed by 0.75 eV or more, the one with the lower value had reached the higher measured carrier density in 26 of 26 p-type pairs, mostly against three oxides, and 36 of 47 n-type ones, and in wide gaps the limits can be too hopeful by 0.7 eV or more."}, "notes": ["A limit is the Fermi level at which the first of these native defects costs nothing, and says nothing of whether a dopant dissolves or is shallow.", "The remaining notes are on the crystal's structure and ground state.", "The gap of an oxide of Zn, Cd, In or tetravalent Sn in r²SCAN is often half the real one."], "caution": "The crystal's structure or ground state is in some doubt; see the notes after the results.", "values": {"host_band_gap_eV": 0.9, "p_type_limit_above_valence_band_eV": 0.51, "n_type_limit_below_conduction_band_eV": -2.25, "growth_for_these_limits": "the best for each doping"}, "structure": {"cell": {"a": 4.706}, "sites": [["Cd", "4a", 0, 0, 0], ["O", "4b", 0.5, 0.5, 0.5]], "relaxed_in": "r²SCAN", "starting_structure": "a measured one from the Crystallography Open Database"}, "ground_state": {"method": "r²SCAN", "program": "our DFT code", "energy_above_hull_meV_per_atom": 0, "magnetic_order": "none"}, "notes_on_the_results": {"notes": ["The limits are from vacancies of Cd and O; interstitial Cd and O; the antisites O on Cd and Cd on O. Net charges are in brackets, with any spin. With its electrons paired, each is taken at its usual charges, or, if it has none, at growing charges of both signs, up to one that is too great for it, and beyond 4 only as far as its ions' full charges lead. Unpaired electrons are tried where one of those states has a level for them. A listed state needn't be the defect's stable one anywhere in the gap, and at a high charge may include carriers that the host traps beside it. The supercell has 54 atoms, and its images lie 10.0 Å apart. There, at one mean-value k-point, away from Γ, VASP relaxed 27 defect structures with PBEsol, and then, with r²SCAN, each defect's best at each charge that it held. A relaxation stops, often at its first step in the second functional, once it is predicted to gain under 4 meV more in the first or 8 meV in the second, and that gain is counted. One that runs out of steps may have up to 50 meV left. The size correction (after Kumagai and Oba) uses a static permittivity of 17.4. That permittivity may not be converged.", "Aligned by the mean electrostatic potential, HSE06's valence-band top lies 0.71 eV below r²SCAN's, and its conduction-band bottom 0.13 eV above r²SCAN's, whose gap is 0.06 eV with the supercell's settings. The chemical potentials are bounded by the crystal's competing phases, calculated in our DFT code with r²SCAN at 0 K, and by O₂ at 1000 K and 1 bar, with free energies from CODATA and the NIST-JANAF tables. Any lower form of its own formula is ignored.", "With r²SCAN, VASP also relaxed the defects that come within 0.2 eV of setting a limit in a larger supercell, of 128 atoms whose images lie 13.3 Å apart, and corrected them likewise. That changed their energies by +0.02 eV for the O vacancy (2+) and −0.02 eV for the Cd vacancy (2−). The results include those changes, while the structures and the other defects' energies are the first cell's. The first cell alone gave a p-type limit of 0.52 eV and an n-type limit of −2.26 eV. In our tests, doubling the cell once more moved such defects' pinning levels by 0.03 eV on average, either way, and by 0.16 at most.", "p-type limit: 0.51 eV, counted from the valence-band top into the gap. With the Fermi level there, the O vacancy (2+) costs nothing. This is in the growth that favours p-type doping most, with chemical potentials, counted from the elements at 0 K, of −1.41 eV for Cd and −1.10 eV for O, in equilibrium with O₂ gas at 1000 K and 1 bar.", "In that growth, with the Fermi level at the valence-band top, the formation energies, in the order in which the donors would pin it, are −1.03 eV for the O vacancy (2+), 0.35 eV for the O vacancy (+, spin 1/2), 2.62 eV for Cd on O (2+), 2.75 eV for interstitial Cd (2+), 5.21 eV for O on Cd (2+) and 4.97 eV for O on Cd (+, spin 1/2). Where a defect costs more at a greater charge, by these energies it never takes that charge with the Fermi level in the gap. Around the O vacancy (2+), its 6 nearest Cd (at first 2.35 Å away) move about 0.1 Å outwards.", "n-type limit: −2.25 eV, counted from the conduction-band bottom into the gap, and so inside the band. Only with the Fermi level there would the Cd vacancy (2−) cost nothing. This is in the growth that favours n-type doping most, with chemical potentials, counted from the elements at 0 K, of 0.00 eV for Cd and −2.51 eV for O, in equilibrium with elemental Cd.", "In that growth, with the Fermi level at the conduction-band bottom, the formation energies, in the order in which the acceptors would pin it, are 4.49 eV for the Cd vacancy (2−), 8.01 eV for interstitial O (2−), 8.75 eV for O on Cd (2−) and 8.14 eV for O on Cd (−, spin 1/2). Where a defect costs more at a greater charge, by these energies it never takes that charge with the Fermi level in the gap. Around the Cd vacancy (2−), its 6 nearest O (at first 2.35 Å away) move about 0.15 Å outwards.", "O on Cd (4+), O on Cd (3+), Cd on O (4+) and Cd on O (3+) are left out, since each doesn't hold that charge here, and takes electrons from the valence band or from distant atoms. Interstitial O (−), O on Cd (4−), O on Cd (3−), Cd on O (2−) and Cd on O (−) are left out, since each doesn't hold that charge here, and gives electrons to the conduction band or to distant atoms. Whether a defect holds a charge was tested only in PBEsol or r²SCAN, so a state that is left out might be held with the Fermi level between r²SCAN's band edge and HSE06's. Both limits lie beyond r²SCAN's own band edges, so such a state could pin the Fermi level sooner. A hole or an electron in a wide orbital that is made of a band's own states is taken to move with that band's edge from r²SCAN to HSE06. The formation energies above include that change, which is 1.42 eV for O on Cd (2+) and 0.71 eV for O on Cd (+, spin 1/2). Far inside a band, a charge state that wasn't calculated can form first. So may one that the defect doesn't hold at the band's edge. Such a limit can therefore be too hopeful, by up to about 1 eV.", "The remaining notes are on the crystal's structure and ground state.", "Learned potentials relaxed some other structures of this formula and put them higher, and DFT didn't calculate them, so one may still be lower."]}, "run_times": {"this_property": ["Our DFT code, r²SCAN single point, 2 runs (2 atoms): 4 s (7×7×7 k-mesh) and 4 s (11×11×11 k-mesh) on 4 vCPUs (AMD EPYC).", "Our DFT code, r²SCAN single point with band energies, 3 runs (2 atoms): from 6 s (10×10×10 k-mesh, bands at 5 k-points) to 7 s (10×10×10 k-mesh, bands at 146 k-points) on 4 vCPUs (Intel Xeon), summing to 19 s.", "Our DFT code, HSE06 single point (2 atoms, 8×8×8 k-mesh): 4 s on 16 vCPUs (AMD EPYC).", "Our DFT code, r²SCAN DFPT Γ-point phonons, permittivity and Born charges with their ground state (2 atoms, 10×10×10 k-mesh, further k-points of its own for the field's response): 27 s on 4 vCPUs (Intel Xeon).", "pydefect, finite-size charge corrections, 39 runs: 2 to 3 s each on 4 vCPUs, summing to 81 s.", "Its runs, timed or not, include those on the perfect crystal, and any on an element, but not those behind its hull of competing phases."]}}